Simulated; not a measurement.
{"formula": "Pb3O4", "space_group": "P4_2/mbc", "property": "relaxed structure and ground state", "method": {"name": "PBE", "program": "dft", "in_general": "The crystal is relaxed with density functional theory in a plane-wave PAW code, using PBE, a GGA functional, with spin. DFT starts from a learned potential's guess (PET-MAD or PET-OMat) where that lies near the starting structure, and from the starting structure too where the guess goes far. A few collinear magnetic orders are tried wherever a moment survives, and the relaxation keeps the starting symmetry unless such an order lowers it. All this is at 0 K, for perfectly ordered crystals, without zero-point energy, spin–orbit coupling, a Hubbard U or long-range dispersion forces.", "caveats": ["Spin–orbit coupling, which is left out, may narrow or close this gap. In our tests on 186 insulators with lead, pooled over methods from PBE and r²SCAN to hybrids and G₀W₀, it took 0.3 eV off the gap in the median, and up to 1.4."]}, "values": {"volume_Å3_per_atom": 19.78, "density_g_per_cm3": 8.22, "formation_energy_eV_per_atom": -1.016, "band_gap_eV": 1.14, "least_direct_gap_eV": 1.2, "magnetic_order": "none"}, "structure": {"cell": {"a": 9.04, "c": 6.775}, "sites": [["Pb", "4d", 0, 0.5, 0.25], ["Pb", "8h", 0.1462, 0.1672, 0], ["O", "8g", 0.3293, 0.8293, 0.25], ["O", "8h", 0.094, 0.6336, 0]], "relaxed_in": "PBE", "starting_structure": "a measured one from the Crystallography Open Database", "before_relaxation": {"space_group": "P4_2/mbc", "cell": {"a": 8.811, "c": 6.563}, "sites": [["Pb", "4d", 0, 0.5, 0.25], ["Pb", "8h", 0.14, 0.163, 0], ["O", "8g", 0.329, 0.829, 0.25], ["O", "8h", 0.096, 0.637, 0]]}}, "measured": ["Measured at 293 K: a = 8.811 Å and c = 6.563 Å (Gavarri and Weigel, Journal of Solid State Chemistry, 1975; COD 9012124). The relaxed volume is 8.7% larger. In the measured cell, the relaxed fractional coordinates put every atom within 0.07 Å of its measured place."], "notes_on_the_results": {"notes": ["Relaxed Pb₃O₄: space group P4_2/mbc, 28 atoms in the primitive cell, 19.78 Å³ per atom, 8.22 g/cm³", "Neighbours: Pb1 has 6 O (2 at 2.18 and 4 at 2.25 Å) [PbO₆ octahedron, angles 82 to 99°]. Pb2 has 4 O (2 at 2.25, 1 at 2.37 and 1 at 2.82 Å) [PbO₄, all to one side, with angles of 70, 89, 98 and 148°]. O1 has 3 Pb (1 at 2.18 and 2 at 2.25 Å). O2 has 4 Pb (2 at 2.25, 1 at 2.37 and 1 at 2.82 Å). The shortest Pb–Pb distance is 3.39 Å.", "Formation energy: −1.016 eV per atom, from fcc Pb (space group Fm-3m) and O₂ molecules.", "Magnetism: no moments survive from a start with parallel spins.", "Band gap (PBE): 1.14 eV, indirect, from M to Γ. The least direct gap is 1.20 eV, at Γ. Spin–orbit coupling, which is left out, may narrow or close this gap. In our tests on 186 insulators with lead, pooled over methods from PBE and r²SCAN to hybrids and G₀W₀, it took 0.3 eV off the gap in the median, and up to 1.4."]}, "run_times": {"this_calculation": ["PBE single point, 2 runs (28 atoms): 20 s (16 k-points, spin-polarised) and 24 s (72 k-points) on 4 vCPUs (AMD EPYC).", "PBE relaxation (28 atoms, 16 k-points, 6 steps): 21 s on 4 vCPUs (AMD EPYC).", "PBE single point with band energies (28 atoms, 16 k-points, bands at 28 k-points): 6 s on 16 vCPUs (AMD EPYC).", "PBE single point with band energies (28 atoms, 16 k-points, bands at 6 k-points): 21 s on 4 vCPUs (Intel Xeon).", "Together these used 7.3 vCPU-minutes."]}}